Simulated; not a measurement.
{"formula": "GaTa4Te4Se4", "space_group": "F-43m", "property": "electron–phonon coupling and superconductivity", "method": {"name": "An attempt at harmonic phonons and their coupling to the electrons by linear response in r²SCAN, without spin–orbit coupling", "program": "dft", "known_error": "In our tests, several metals that have been made had an imaginary phonon in PBEsol, and of the 48 that didn't, three had one in r²SCAN."}, "notes": ["The run wasn't on the structure given, but on the one to which it relaxes again in r²SCAN without dispersion forces or moments."], "caution": "The crystal's structure or ground state is in some doubt; see the notes after the results.", "values": {"electron_phonon_coupling_lambda": null, "superconducting_temperature_K": null}, "structure": {"cell": {"a": 10.897}, "sites": [["Ga", "4a", 0, 0, 0], ["Ta", "16e", 0.4025, 0.4025, 0.4025], ["Te", "16e", 0.136, 0.136, 0.136], ["Se", "16e", 0.6311, 0.6311, 0.6311]], "relaxed_in": "r²SCAN+rVV10", "starting_structure": "a calculated one from the Materials Project"}, "ground_state": {"method": "r²SCAN+rVV10", "program": "dft", "energy_above_hull_meV_per_atom": 0, "magnetic_order": "ferromagnetic", "kind_of_order_is_decided_in_this_method": false}, "notes_on_the_results": {"notes": ["No value is given. The ground state has moments, which a run in PBEsol didn't keep, and this calculation is of the crystal without them.", "In r²SCAN it has an imaginary harmonic phonon, of 12.2i meV at q = (1, 0, 0) in the reciprocal axes of the cell that is given. The crystal may distort, or be held by its atoms' own motion, or the functional may be wrong. Over the two modes of that frequency, Ta has 54% of the atoms' mean square displacement and Se 42%. Of the mean square motion between Ta and its nearest neighbours (Se), 2% is along the bonds and the rest across them.", "The remaining notes are on the crystal's structure and ground state.", "The magnetic order is undecided, since the lowest states are too close to rank with confidence. DFT often gives a metal weak moments that the real one lacks, so this one's may not be real.", "The ground state's Fermi level lies about 0.3 eV above a gap of about 0.4 eV, with 1 electron between them for every 13 atoms."]}, "run_times": {"this_property": ["r²SCAN single point, 2 runs (13 atoms): 8 s (3×3×3 k-mesh) and 36 s (7×7×7 k-mesh) on 4 vCPUs (Intel Xeon).", "r²SCAN relaxation (13 atoms, 5×5×5 k-mesh, 5 steps): 52 s on 4 vCPUs (Intel Xeon).", "r²SCAN DFPT electron–phonon coupling with its ground state, Boltzmann resistivity and Eliashberg equations, stopped early after an imaginary phonon (13 atoms, 4×4×4 k-mesh, 2×2×2 q-mesh): 1.7 min on 60 vCPUs (Intel Xeon).", "Together these used 1.8 vCPU-hours."]}}